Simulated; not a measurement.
{"material": "amorphous SiO₂/largely crystalline HfO₂ with an oxide layer of 50% B and 50% Sc, at 10.9×10¹⁴ cations/cm²", "family": "thinner and thicker dipole layers between amorphous silica and largely crystalline hafnia", "design": {"dopant": "Sc", "codopant": "B", "share": 50, "cations": 12}, "added_cations_1e14_per_cm2": {"B": 5.44, "Sc": 5.44}, "method": "Learned potentials made this structure. NEP89 quenched the two films, and PET-MAD relaxed them, and then, with every mass set to 25 u, melted the middle of the stack at 5000 K, held it at 3200 K for 4.5 ps, cooled it to 1400 K in 9 ps and then to 100 K, and relaxed it. r²SCAN at 500 eV (PAW, Γ point, dipole correction) then relaxed it for up to 12 steps, towards 0.12 eV/Å. Atoms tagged 0 stayed where the potentials put them, and those tagged 2 moved as one body. The undoped stacks' and crystalline oxides' values were calculated beforehand in the DFT code, with the same PAW files. A threshold shift is the vacuum step of a blank, which is the same stack with a layer of HfO₂, less this stack's. The blank's layer has as many cations as this one. What HSE06 adds to the blank is taken from a blank with eight. No cell was tested for whether bonds still join the silica to the hafnia.", "check_against_measurements": "At this dose the method failed its check. With La, Al and Y, mean shifts from the blank were 0.37 V off, where predicting no shift gives 0.29, though the three came out in the measured order. From the stack with no layer, which wasn't the check's zero, they were 0.20 V off. The measured values were interpolated or scaled from other doses, and the other elements and quantities are unchecked at this one. No measured shift was compared for B. Measured with Sc alone, in other stacks: −0.05 V for a whole film of its oxide, with fixed charge taken out (Adachi et al., ECS Transactions 11(4), 157, 2007).", "limits": "There is no silicon channel, gate metal or fixed charge, and the layer was put at the interface by hand. The potentials have no explicit long-range electrostatics. PET-MAD's energies favour large dipoles more than r²SCAN's do, so it probably exaggerates differences between layers. The slab's free faces can set its gap. The melt's height is fixed by an assumed volume for each oxide, which the added thickness mostly repeats.", "note": "This is one small glass. Its step scatters from glass to glass by 0.6 to 1.2 V, depending on the layer, so only the mean of many is a prediction. A state's shares are as the DFT code divides it among the atoms, and another division would give other shares.", "zero_of_the_shifts": "The blank only adds HfO₂ to HfO₂, which should shift nothing, yet its vacuum step lies 0.41 ± 0.05 V from that of the stack with no layer, for an unknown cause. So the zero of these shifts is unsure by about that much, and those from the blank were mostly more negative than the measured ones. This layer's mean shift is negative from the blank and positive from the stack with no layer, so the calculation doesn't show which way it moves a threshold.", "threshold_shift_of_all_cells_V": {"mean": -0.246, "standard_error": 0.081, "cells": 127, "mean_from_the_stack_with_no_layer": 0.161}, "r2SCAN": {"vacuum_step_hafnia_less_silica_eV": -3.215, "slab_gap_eV": 3.164, "highest_filled_state_shares": {"Si": 0.01, "O": 0.93, "Hf": 0.0, "B": 0.03, "Sc": 0.03}, "lowest_empty_state_shares": {"Si": 0.0, "O": 0.39, "Hf": 0.61, "B": 0.0, "Sc": 0.0}, "threshold_shift_V": 0.965, "largest_force_left_eV_per_angstrom": 0.31, "dopants": {"B": {"effective_coordination_number": 2.95, "oxygen_bond_angstrom": 1.367, "share_of_its_oxygens_on_Si": 0.41, "share_of_its_oxygens_on_Hf": 0.35}, "Sc": {"effective_coordination_number": 4.45, "oxygen_bond_angstrom": 2.045, "share_of_its_oxygens_on_Si": 0.43, "share_of_its_oxygens_on_Hf": 0.57}}, "Si_O_Si_bridges": 36, "oxygens_on_one_Si": 25, "O_O_bonds": 0}, "structure_from_the_learned_potentials": {"cell_angstrom": [10.5, 10.5, 30.0], "elements": "Si O O O O Si Si O O O Si O Si O O Si Si O Si Si O O O O O O O Si O O Si O O O O O O O Si O Si Si O O Si O Si O O O O Si O O O O Si O O O Si O O Si O O Si O O Si Si Si O Hf Hf O O O O O O O O Hf O Hf O O O O O Hf O Hf O Hf O O O O O Hf Hf O O Hf Hf O O O O O Hf Hf O O O O Hf Hf O O O O Hf Hf O O O O Hf Hf O O Hf Hf O Hf Hf O O O Hf O O O O O B O O O Sc O O B Sc O B O O Sc O O Sc B Sc Sc O O O B B O", "tags": "000001011011011100101010101100101100001101100101011011011110000110100100221222121111112221212121122121112212111222111122122112111222222112212211111111111111111111111111111111", "positions_angstrom": [[2.89, 8.423, 5.981], [7.888, 6.806, 6.33], [8.286, 2.009, 7.308], [9.665, 8.575, 5.833], [4.387, 8.602, 5.406], [0.924, 2.371, 15.564], [6.776, 9.222, 8.863], [4.534, 3.423, 10.358], [9.774, 3.538, 12.962], [8.072, 8.752, 7.999], [7.356, 9.291, 13.404], [9.188, 7.38, 10.604], [1.938, 3.24, 7.048], [7.441, 0.014, 9.552], [10.151, 6.0, 12.544], [8.331, 6.126, 9.902], [1.843, 8.073, 8.522], [3.144, 2.26, 6.569], [9.621, 7.507, 12.192], [1.388, 6.0, 6.523], [6.425, 1.952, 10.757], [4.971, 0.527, 5.816], [5.396, 6.1, 20.986], [1.742, 9.541, 5.624], [6.824, 6.472, 9.507], [8.966, 5.626, 8.518], [5.962, 8.513, 10.086], [3.049, 1.199, 14.058], [0.643, 9.047, 7.981], [0.4, 2.81, 6.744], [10.497, 1.152, 10.402], [2.182, 4.626, 6.285], [2.131, 6.404, 14.903], [8.793, 4.338, 17.541], [7.006, 9.18, 5.571], [5.868, 2.868, 6.26], [1.496, 6.551, 8.055], [10.315, 5.756, 6.226], [3.657, 5.774, 14.929], [6.277, 4.725, 15.485], [8.16, 8.385, 6.405], [7.548, 0.804, 10.943], [10.405, 3.679, 15.278], [10.125, 0.452, 6.354], [8.85, 5.644, 6.894], [0.443, 10.183, 10.794], [0.329, 9.528, 6.443], [2.218, 8.062, 10.092], [4.987, 1.571, 8.32], [9.036, 1.448, 11.095], [2.428, 4.586, 11.147], [9.874, 1.693, 7.325], [6.546, 3.805, 13.277], [6.0, 8.591, 13.965], [2.157, 7.042, 5.546], [8.31, 8.038, 12.979], [5.427, 7.298, 19.713], [0.045, 4.266, 10.433], [0.366, 8.406, 12.804], [5.635, 9.435, 7.736], [4.702, 1.822, 6.727], [6.578, 3.609, 8.622], [3.113, 8.473, 7.598], [9.691, 4.628, 11.748], [0.188, 0.938, 15.633], [1.97, 3.516, 8.633], [1.551, 3.632, 10.216], [10.328, 1.296, 8.81], [8.047, 4.34, 6.43], [5.585, 2.628, 9.487], [7.188, 3.207, 7.152], [5.518, 9.542, 6.123], [3.482, 2.101, 22.766], [10.481, 0.631, 24.16], [1.904, 7.436, 18.963], [6.977, 2.1, 22.771], [5.226, 4.588, 24.536], [5.232, 7.029, 24.587], [6.324, 8.55, 19.028], [5.233, 9.838, 24.532], [8.034, 10.154, 14.588], [3.763, 4.795, 16.295], [8.77, 9.262, 20.832], [3.45, 10.118, 20.434], [1.724, 8.708, 20.872], [10.312, 5.019, 20.593], [10.478, 4.629, 22.579], [10.476, 7.352, 22.774], [10.486, 9.88, 22.575], [7.317, 1.111, 19.508], [1.734, 9.835, 24.53], [3.635, 10.051, 16.912], [3.478, 4.629, 22.581], [3.556, 5.013, 20.514], [10.479, 2.103, 22.773], [7.014, 4.909, 20.456], [2.332, 10.312, 13.515], [3.479, 7.35, 22.777], [8.727, 4.588, 24.535], [8.687, 6.052, 20.482], [6.984, 7.348, 22.768], [1.836, 8.284, 14.291], [9.03, 0.059, 16.163], [0.178, 3.839, 19.008], [1.733, 1.776, 24.583], [3.482, 0.63, 24.158], [1.721, 2.321, 19.186], [8.725, 7.033, 24.594], [0.324, 8.919, 18.75], [3.556, 1.186, 18.671], [6.777, 3.548, 18.832], [3.485, 9.875, 22.576], [6.98, 5.882, 24.163], [8.728, 3.218, 23.062], [1.39, 2.84, 17.063], [10.462, 6.834, 17.926], [5.163, 0.631, 20.708], [3.502, 4.027, 18.621], [6.978, 0.633, 24.162], [8.729, 8.468, 23.059], [5.037, 8.568, 20.949], [1.727, 4.585, 24.535], [8.733, 9.841, 24.527], [5.116, 3.532, 20.87], [8.696, 2.542, 18.771], [1.729, 8.466, 23.059], [3.134, 9.098, 18.714], [10.318, 1.261, 19.248], [2.189, 9.022, 16.133], [5.227, 1.781, 24.589], [5.228, 3.22, 23.061], [5.232, 8.466, 23.06], [1.723, 7.027, 24.589], [6.98, 9.878, 22.578], [10.474, 5.881, 24.165], [6.852, 9.892, 20.409], [1.978, 3.476, 20.852], [1.73, 3.218, 23.059], [3.476, 5.88, 24.166], [8.718, 3.474, 20.833], [8.727, 1.781, 24.588], [6.98, 4.626, 22.58], [0.11, 10.059, 20.44], [3.869, 6.774, 19.292], [4.64, 7.06, 15.193], [3.925, 5.102, 13.475], [4.968, 6.525, 10.964], [4.108, 1.774, 13.027], [5.869, 7.15, 10.223], [1.613, 6.04, 20.418], [6.355, 6.112, 18.815], [5.184, 9.127, 16.154], [3.263, 6.246, 11.732], [1.818, 0.797, 20.605], [8.296, 1.565, 17.091], [3.141, 4.83, 17.503], [0.193, 4.795, 17.166], [2.991, 7.945, 12.771], [7.003, 4.366, 14.385], [8.26, 4.989, 11.076], [7.162, 10.321, 12.178], [4.828, 3.451, 12.352], [2.076, 5.687, 17.691], [3.608, 0.965, 15.576], [1.961, 9.391, 11.582], [9.494, 3.947, 14.229], [6.944, 4.949, 17.264], [5.364, 2.132, 19.429], [9.245, 8.74, 16.983], [8.399, 4.629, 14.598], [1.929, 2.383, 14.33], [10.067, 8.147, 17.85], [5.293, 8.262, 15.095], [1.266, 2.118, 10.804]]}, "structure_after_r2SCAN": {"cell_angstrom": [10.5, 10.5, 30.0], "elements": "Si O O O O Si Si O O O Si O Si O O Si Si O Si Si O O O O O O O Si O O Si O O O O O O O Si O Si Si O O Si O Si O O O O Si O O O O Si O O O Si O O Si O O Si O O Si Si Si O Hf Hf O O O O O O O O Hf O Hf O O O O O Hf O Hf O Hf O O O O O Hf Hf O O Hf Hf O O O O O Hf Hf O O O O Hf Hf O O O O Hf Hf O O O O Hf Hf O O Hf Hf O Hf Hf O O O Hf O O O O O B O O O Sc O O B Sc O B O O Sc O O Sc B Sc Sc O O O B B O", "tags": "000001011011011100101010101100101100001101100101011011011110000110100100221222121111112221212121122121112212111222111122122112111222222112212211111111111111111111111111111111", "positions_angstrom": [[2.89, 8.423, 5.981], [7.888, 6.806, 6.33], [8.286, 2.009, 7.308], [9.665, 8.575, 5.833], [4.387, 8.602, 5.406], [0.58, 2.51, 15.372], [6.776, 9.222, 8.863], [4.426, 3.437, 10.199], [9.418, 3.524, 12.852], [8.072, 8.752, 7.999], [7.163, 9.284, 13.3], [8.99, 7.396, 10.582], [1.938, 3.24, 7.048], [7.432, 0.03, 9.511], [9.97, 5.981, 12.481], [8.201, 6.13, 9.825], [1.843, 8.073, 8.522], [3.144, 2.26, 6.569], [9.426, 7.497, 12.164], [1.388, 6.0, 6.523], [6.36, 1.962, 10.717], [4.971, 0.527, 5.816], [5.022, 6.442, 20.646], [1.742, 9.541, 5.624], [6.687, 6.418, 9.403], [8.966, 5.626, 8.518], [5.972, 8.49, 10.079], [2.674, 1.368, 13.871], [0.643, 9.047, 7.981], [0.4, 2.81, 6.744], [10.41, 1.136, 10.392], [2.182, 4.626, 6.285], [1.739, 6.422, 14.75], [8.405, 4.717, 17.268], [7.006, 9.18, 5.571], [5.868, 2.868, 6.26], [1.496, 6.551, 8.055], [10.315, 5.756, 6.226], [3.341, 5.966, 14.732], [5.921, 5.346, 15.102], [8.16, 8.385, 6.405], [7.475, 0.827, 10.894], [9.984, 3.757, 15.133], [10.125, 0.452, 6.354], [8.85, 5.644, 6.894], [0.3, 10.141, 10.763], [0.329, 9.528, 6.443], [2.168, 8.048, 10.105], [4.987, 1.571, 8.32], [8.966, 1.462, 11.085], [2.413, 4.513, 11.169], [9.874, 1.693, 7.325], [6.11, 4.045, 13.076], [5.765, 8.624, 13.82], [2.157, 7.042, 5.546], [8.107, 7.998, 12.973], [5.054, 7.638, 19.371], [0.021, 4.234, 10.437], [0.148, 8.409, 12.79], [5.635, 9.435, 7.736], [4.702, 1.822, 6.727], [6.578, 3.609, 8.622], [3.113, 8.473, 7.598], [9.546, 4.612, 11.653], [-0.11, 1.063, 15.582], [1.97, 3.516, 8.633], [1.518, 3.581, 10.205], [10.328, 1.296, 8.81], [8.047, 4.34, 6.43], [5.56, 2.643, 9.454], [7.188, 3.207, 7.152], [5.518, 9.542, 6.123], [3.09, 2.458, 22.436], [10.089, 0.987, 23.83], [1.584, 7.726, 18.471], [6.585, 2.457, 22.441], [4.834, 4.945, 24.206], [4.84, 7.386, 24.257], [5.898, 8.922, 18.679], [4.841, 10.194, 24.203], [7.797, 10.198, 14.473], [3.548, 5.017, 16.114], [8.371, 9.589, 20.52], [3.056, 10.478, 20.151], [1.351, 9.085, 20.601], [9.974, 5.331, 20.242], [10.086, 4.985, 22.249], [10.084, 7.708, 22.444], [10.094, 10.236, 22.245], [6.914, 1.448, 19.168], [1.342, 10.191, 24.2], [3.275, 10.277, 16.702], [3.086, 4.986, 22.251], [3.17, 5.365, 20.198], [10.087, 2.46, 22.443], [6.657, 5.254, 20.117], [2.084, 10.386, 13.437], [3.087, 7.706, 22.447], [8.335, 4.945, 24.205], [8.348, 6.37, 20.16], [6.591, 7.704, 22.438], [1.621, 8.327, 14.199], [8.654, 0.304, 16.045], [-0.215, 4.112, 18.665], [1.341, 2.133, 24.253], [3.09, 0.987, 23.828], [1.327, 2.626, 18.885], [8.333, 7.389, 24.264], [-0.05, 9.126, 18.498], [3.177, 1.468, 18.42], [6.375, 3.89, 18.496], [3.093, 10.231, 22.246], [6.588, 6.238, 23.833], [8.336, 3.575, 22.732], [1.129, 3.086, 16.797], [10.115, 7.109, 17.504], [4.796, 0.973, 20.431], [3.132, 4.268, 18.39], [6.586, 0.989, 23.832], [8.337, 8.825, 22.729], [4.66, 8.896, 20.626], [1.335, 4.941, 24.205], [8.341, 10.198, 24.197], [4.737, 3.876, 20.568], [8.297, 2.88, 18.427], [1.336, 8.822, 22.729], [2.807, 9.392, 18.495], [9.905, 1.531, 18.886], [1.85, 9.053, 16.121], [4.835, 2.138, 24.259], [4.836, 3.577, 22.731], [4.84, 8.823, 22.73], [1.331, 7.383, 24.259], [6.588, 10.234, 22.248], [10.082, 6.237, 23.835], [6.464, 10.238, 20.074], [1.531, 3.847, 20.552], [1.338, 3.575, 22.729], [3.084, 6.236, 23.836], [8.324, 3.806, 20.504], [8.335, 2.138, 24.258], [6.588, 4.982, 22.25], [-0.27, 10.356, 20.118], [3.529, 7.057, 18.901], [4.036, 7.443, 15.006], [3.631, 5.347, 13.293], [4.771, 6.546, 10.794], [3.745, 1.935, 12.861], [5.756, 7.132, 10.118], [1.234, 6.402, 20.007], [6.04, 6.477, 18.497], [4.835, 9.443, 15.869], [3.005, 6.429, 11.455], [1.399, 1.143, 20.306], [7.891, 1.923, 16.75], [2.811, 5.047, 17.254], [-0.175, 5.076, 16.813], [2.77, 8.028, 12.656], [6.602, 4.694, 14.104], [8.144, 4.957, 10.948], [7.036, 10.306, 12.075], [4.372, 3.675, 12.147], [1.734, 5.89, 17.382], [3.137, 1.23, 15.433], [1.9, 9.527, 11.516], [9.076, 3.991, 14.074], [6.563, 5.314, 16.916], [4.969, 2.466, 19.124], [8.667, 9.018, 16.955], [8.003, 4.707, 14.425], [1.47, 2.485, 14.05], [9.632, 8.391, 17.622], [4.929, 8.496, 14.883], [1.219, 2.063, 10.81]]}, "run_times": ["melt and quench of 2 cells with the learned potential PET-MAD, 64 runs (174 atoms): 3,039 to 5,379 s each on 4 vCPUs (AMD EPYC).", "r²SCAN relaxation, 127 runs (174 atoms): 98 to 826 s each on 16 vCPUs (AMD EPYC, Intel Xeon).", "HSE06 single point, 4 runs (174 atoms): 584 to 919 s each on 16 vCPUs (AMD EPYC, Intel Xeon)."]}